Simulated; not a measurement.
{"property": "core-level binding energies and their shifts (XPS)", "surface": "bare NiSi(010), in the setting Pnma, whose b is the shortest axis", "species": "Zr(NEtMe)4 (tetrakis(ethylmethylamido)zirconium), adsorbed whole. Its Zr is bonded to 1 Ni and 1 Si of the surface; 2 of its N are each bonded to 1 Si of the surface.", "structure_from": "r²SCAN+rVV10 in our DFT code relaxed it, after a search with a learned potential. It's the lowest structure found in which the adsorbate stays whole, and its reactions, which may lead lower, weren't searched for. In that functional it lies at -3.59 eV from the clean slab and the free adsorbate.", "series": ["Core levels after adsorption of compounds of Zr on bare NiSi(010), in the setting Pnma, whose b is the shortest axis, changing the ligands", "Core levels after adsorption of Zr(NEtMe)4 on bare silicides and aluminides, changing the compound"], "slab": "The slab was cut from the bulk crystal, with 5 atomic layers. The lowest 2 are held at the bulk's places. Its pattern was then repeated in a wider cell. Here its cell has 80 Ni, 80 Si, Zr, 12 C, 4 N and 32 H in all, on 2.26 nm², which makes 0.44 of the added species per nm². This five-layer slab takes a (1×2) distortion of up to 0.5 Å, which is calculated and not a measured one, and an adsorbate can change it. The clean face is metastable, as a rearranged form of a slab of 80 atoms lies about 0.1 eV lower in r²SCAN+rVV10.", "definition": "A binding energy is the energy that takes one electron out of that atom's core shell, with the other electrons relaxed and the nuclei held, as in the main line of an X-ray photoelectron spectrum (XPS). It counts from the Fermi level. For a shift from a gas, the clean face's work function is added. A shift is this line less the other, so that a positive one is a higher binding energy. Its initial-state part is the change in the depth of the shell's Kohn–Sham level without a hole, and its final-state part is the rest, which is negative where the hole is better screened. Satellites, multiplets and vibrations are left out.", "method": "Plane-wave PAW DFT in VASP 6.6.1, in r²SCAN, RPBE and PBEsol, all on that one structure, with a cutoff of 450 eV, real-space projectors, Gaussian smearing of 0.15 eV, a shifted 2×2 mesh, and the Coulomb kernel cut off across the vacuum. The PAW files are Ni, Si_GW, Zr_sv, C, N_GW and H. Each energy is the difference of two self-consistent total energies, with and without the hole (ΔSCF). The hole is spherical and has no spin, and the rest of the core is frozen. The runs have no spin. The electron goes to the Fermi level. Our own classical correction, for a charge and its mirror image with the calculated dipole, takes out the repulsion of the hole's periodic images. Charges are Bader's, from critic2, and count the hole's own. They're only a rough guide to a shift, since a hole makes its atom's basin swell, and the border between two atoms of one element moves easily. So a species' gain of Bader electrons overstates what the hole draws from the slab, most of all where its atom is bonded to the surface. A bond here is a distance within about 0.4 Å of the sum of two covalent radii.", "scale": "The calculation gives only differences, so each functional is made to match one measured line of each element, which no shift depends on: Zr 3d5/2 at 178.8 eV from the Fermi level in zirconium (as given by the X-Ray Data Booklet); N 1s at 405.52 eV in NH3 gas (as given by Jana and Herbert, 2023); C 1s at 290.84 eV in CH4 gas (as given by Wang and Chong, 2025); Ni 2p3/2 at 852.8 eV from the Fermi level in NiAl (as given by Hsu et al., 1988); Si 2p3/2 at 107.1 eV in SiH4 gas (our estimate from the 107.3 eV that Ozaki et al., 2016 give for Si 2p, which we take for the doublet's centre).", "known_errors": "Our lab check was on faces of metals, clean and with atoms or small molecules. r²SCAN missed 19 measured shifts of the substrate's own top atoms by 0.07 eV on average, or 20% of their mean size (RPBE by 0.06 eV and PBEsol by 0.06 eV), and by 0.1 at most, and had the right sign in 15 of the 15 of 0.2 eV or more. It missed 34 binding energies by 0.20 eV on average, or 0.05% (RPBE by 0.26 eV and PBEsol by 0.27 eV), and by 0.7 at most. In a change of those from one species or surface to another it missed by 0.29 eV, or 23% of the changes' mean size. That met our own marks. It had no case like this one, with such a species on this sort of substrate, so these values' errors may be larger. A transition metal's own line in a compound is less sure: r²SCAN missed 6 measured shifts of Ti, Cr, Fe and Co between gases by 0.45 eV on average, or 18% (HSE06 by 0.30 eV). The scale of Zr and Ni is set in a metallic crystal, and carries over to other materials less well. On such scales r²SCAN's binding energies of gases were off from measurements by -0.1 to +0.1 eV for Sn, -1.2 to -0.3 eV for Ti, -1.1 to -0.3 eV for Cr, +0.3 to +0.4 eV for Fe and +0.2 to +0.9 eV for Co (at most 0.3%), and no other element was tested. A distance between such a line and another element's has that error too, and shifts between like compounds should be surer. On the molecules by which we chose the PAW files, r²SCAN's shifts differed on average from those of all-electron PySCF, whose whole core relaxes, by 0.05 eV for Zr (2%; 4 molecules; 0.05 eV in the final-state part alone), 0.04 eV for N (1%; 8 molecules; 0.02 eV in the final-state part alone), 0.05 eV for C (1%; 10 molecules; 0.03 eV in the final-state part alone), 0.08 eV for Ni (8%; 3 molecules; 0.23 eV in the final-state part alone) and 0.18 eV for Si (7%; 6 molecules; 0.11 eV in the final-state part alone). In tests on Al, Cu or Ru, a line moved by 0.02 eV on average and 0.07 at most with the holes twice as far apart, at the same coverage (6 holes, in PBEsol); by 0.01 eV on average and 0.02 at most with a finer k-mesh (6 holes, in PBEsol); by 0.04 eV on average and 0.14 at most with a cutoff of 600 eV and exact projectors (6 holes, in r²SCAN). At the top of a tall species the holes' distance moved one by 0.11 eV. No thicker slab of a metal was tested. No shift of a surface species from a free molecule was checked against measurements, and such a one also has the error of the face's vacuum level. The lines are for this coverage, and include the field of the species in the other cells. In three PBEsol tests outside metals, a quarter of the coverage moved a line by 0.14 to 0.37 eV, or 14 to 27% of the species' change to the vacuum level. A line also depends on its structure: bonds 0.02 Å shorter moved one molecule's Hf 4f by 0.22 eV.", "doubts_on_the_structure": ["It counts as whole, but has 2 Zr–N bonds stretched by over 18%, and so has gone part of the way to a reaction."], "substrate": {"about": "Its own lines are of a hole in a supercell of 96 atoms of the bulk crystal, at the slab's calculated lattice. The scales' crystals have lattices of their own, so even a pure metal's line can differ a little from the one that sets its scale.", "binding_energy_eV": {"Ni 2p3/2": {"r²SCAN": 853.74, "RPBE": 853.68, "PBEsol": 853.66}, "Si 2p3/2": {"r²SCAN": 99.57, "RPBE": 99.68, "PBEsol": 99.77}}, "clean_face's_work_function_eV": {"r²SCAN": 4.72, "RPBE": 4.54, "PBEsol": 4.73}, "work_function_with_the_species_in_r²SCAN_eV": 3.65}, "lines": [{"line": "Zr 3d5/2", "atom": "Zr1", "which_is": "Zr in Zr(NEtMe)4, bonded to 4 N, and to Ni and Si of the surface", "atoms_like_it_with_itself": 1, "bond_lengths_ang": {"N": [2.06, 2.07, 2.45, 2.45], "surface Ni": [2.99], "surface Si": [3.09]}, "height_over_the_clean_face's_outermost_heavy_atom_ang": 2.3, "binding_energy_eV": {"r²SCAN": 180.7, "RPBE": 180.5, "PBEsol": 180.4}, "shifts": [{"from": "free Zr(NEtMe)4's Zr bonded to 4 N", "eV": {"r²SCAN": 0.27, "RPBE": 0.09, "PBEsol": 0.26}, "initial-state_part_in_r²SCAN_eV": 2.81, "final-state_part_in_r²SCAN_eV": -2.54}], "in_r²SCAN": {"bader_charge_without_and_with_the_hole_e": [2.23, 1.89], "species'_gain_of_bader_electrons_with_the_hole": 1.05, "correction_for_the_hole's_images_already_included_eV": 0.0}}, {"line": "N 1s", "atom": "N2", "which_is": "N in Zr(NEtMe)4, bonded to 2 C and Zr, and to Si of the surface", "atoms_like_it_with_itself": 2, "bond_lengths_ang": {"C": [1.47, 1.49], "Zr": [2.45], "surface Si": [1.84]}, "height_over_the_clean_face's_outermost_heavy_atom_ang": 2.0, "binding_energy_eV": {"r²SCAN": 398.89, "RPBE": 398.89, "PBEsol": 399.03}, "shifts": [{"from": "free Zr(NEtMe)4's N bonded to 2 C and Zr", "eV": {"r²SCAN": 0.96, "RPBE": 0.84, "PBEsol": 0.94}, "initial-state_part_in_r²SCAN_eV": 2.85, "final-state_part_in_r²SCAN_eV": -1.89}], "in_r²SCAN": {"bader_charge_without_and_with_the_hole_e": [-1.52, -1.34], "species'_gain_of_bader_electrons_with_the_hole": 0.46, "range_of_the_like_atoms'_initial-state_shifts_from_this_one_eV": [0.0, 0.15], "correction_for_the_hole's_images_already_included_eV": -0.01}}, {"line": "C 1s", "atom": "C3", "which_is": "C in Zr(NEtMe)4, bonded to 3 H and N", "atoms_like_it_with_itself": 4, "bond_lengths_ang": {"H": [1.09, 1.09, 1.09], "N": [1.47]}, "height_over_the_clean_face's_outermost_heavy_atom_ang": 2.3, "binding_energy_eV": {"r²SCAN": 285.31, "RPBE": 285.28, "PBEsol": 285.26}, "shifts": [{"from": "free Zr(NEtMe)4's C bonded to 3 H and N (the mean of 4 such atoms, at 290.77 eV in r²SCAN, which lie from 290.72 to 290.89)", "eV": {"r²SCAN": -0.74, "RPBE": -0.86, "PBEsol": -0.75}, "initial-state_part_in_r²SCAN_eV": 1.32, "final-state_part_in_r²SCAN_eV": -2.06}], "in_r²SCAN": {"bader_charge_without_and_with_the_hole_e": [0.27, -0.81], "species'_gain_of_bader_electrons_with_the_hole": 0.43, "range_of_the_like_atoms'_initial-state_shifts_from_this_one_eV": [-0.31, 0.07], "correction_for_the_hole's_images_already_included_eV": -0.01}}, {"line": "N 1s", "atom": "N4", "which_is": "N in Zr(NEtMe)4, bonded to 2 C and Zr", "atoms_like_it_with_itself": 2, "bond_lengths_ang": {"C": [1.46, 1.47], "Zr": [2.07]}, "height_over_the_clean_face's_outermost_heavy_atom_ang": 3.8, "binding_energy_eV": {"r²SCAN": 397.95, "RPBE": 397.98, "PBEsol": 398.14}, "shifts": [{"from": "free Zr(NEtMe)4's N bonded to 2 C and Zr", "eV": {"r²SCAN": 0.02, "RPBE": -0.08, "PBEsol": 0.04}, "initial-state_part_in_r²SCAN_eV": 1.82, "final-state_part_in_r²SCAN_eV": -1.8}], "in_r²SCAN": {"bader_charge_without_and_with_the_hole_e": [-1.24, -1.19], "species'_gain_of_bader_electrons_with_the_hole": 0.58, "correction_for_the_hole's_images_already_included_eV": -0.04}}, {"line": "C 1s", "atom": "C5", "which_is": "C in Zr(NEtMe)4, bonded to 2 H, N and C", "atoms_like_it_with_itself": 4, "bond_lengths_ang": {"H": [1.09, 1.1], "N": [1.47], "C": [1.53]}, "height_over_the_clean_face's_outermost_heavy_atom_ang": 5.1, "doubt": "The hole draws much of an electron from the slab, although it lies over 4 Å above the surface. That state may be weak in a spectrum, whose main line would then lie higher.", "binding_energy_eV": {"r²SCAN": 286.08, "RPBE": 286.09, "PBEsol": 286.09}, "shifts": [{"from": "free Zr(NEtMe)4's C bonded to 2 H, N and C", "eV": {"r²SCAN": 0.02, "RPBE": -0.07, "PBEsol": 0.03}, "initial-state_part_in_r²SCAN_eV": 1.47, "final-state_part_in_r²SCAN_eV": -1.45}], "in_r²SCAN": {"bader_charge_without_and_with_the_hole_e": [0.35, -0.75], "species'_gain_of_bader_electrons_with_the_hole": 0.51, "range_of_the_like_atoms'_initial-state_shifts_from_this_one_eV": [-0.26, 0.29], "correction_for_the_hole's_images_already_included_eV": -0.11}}, {"line": "C 1s", "atom": "C6", "which_is": "C in Zr(NEtMe)4, bonded to 3 H and C", "atoms_like_it_with_itself": 4, "bond_lengths_ang": {"H": [1.09, 1.09, 1.09], "C": [1.51]}, "height_over_the_clean_face's_outermost_heavy_atom_ang": 2.8, "binding_energy_eV": {"r²SCAN": 284.64, "RPBE": 284.64, "PBEsol": 284.59}, "shifts": [{"from": "free Zr(NEtMe)4's C bonded to 3 H and C", "eV": {"r²SCAN": -0.73, "RPBE": -0.86, "PBEsol": -0.77}, "initial-state_part_in_r²SCAN_eV": 1.3, "final-state_part_in_r²SCAN_eV": -2.03}], "in_r²SCAN": {"bader_charge_without_and_with_the_hole_e": [-0.02, -1.15], "species'_gain_of_bader_electrons_with_the_hole": 0.39, "range_of_the_like_atoms'_initial-state_shifts_from_this_one_eV": [-0.09, 0.14], "correction_for_the_hole's_images_already_included_eV": -0.02}}, {"line": "Ni 2p3/2", "atom": "Ni7", "which_is": "surface Ni bonded to 4 Si, and to Zr of the species", "atoms_like_it_with_itself": 1, "bond_lengths_ang": {"Si": [2.21, 2.23, 2.24, 2.36], "species Zr": [2.99]}, "height_over_the_clean_face's_outermost_heavy_atom_ang": -0.1, "binding_energy_eV": {"r²SCAN": 853.09, "RPBE": 853.06, "PBEsol": 853.04}, "shifts": [{"from": "the substrate's own line", "eV": {"r²SCAN": -0.65, "RPBE": -0.62, "PBEsol": -0.62}, "initial-state_part_in_r²SCAN_eV": -0.75, "final-state_part_in_r²SCAN_eV": 0.1}], "in_r²SCAN": {"bader_charge_without_and_with_the_hole_e": [-0.69, -0.28], "correction_for_the_hole's_images_already_included_eV": 0.0}}, {"line": "Si 2p3/2", "atom": "Si8", "which_is": "surface Si bonded to 4 Ni and Si, and to N of the species", "atoms_like_it_with_itself": 2, "bond_lengths_ang": {"Ni": [2.28, 2.38, 2.41, 2.42], "Si": [2.51], "species N": [1.87]}, "height_over_the_clean_face's_outermost_heavy_atom_ang": 0.2, "binding_energy_eV": {"r²SCAN": 99.69, "RPBE": 99.77, "PBEsol": 99.87}, "shifts": [{"from": "the substrate's own line", "eV": {"r²SCAN": 0.13, "RPBE": 0.1, "PBEsol": 0.11}, "initial-state_part_in_r²SCAN_eV": 0.04, "final-state_part_in_r²SCAN_eV": 0.09}], "in_r²SCAN": {"bader_charge_without_and_with_the_hole_e": [0.84, 0.12], "correction_for_the_hole's_images_already_included_eV": 0.0}}, {"line": "Si 2p3/2", "atom": "Si9", "which_is": "surface Si bonded to 4 Ni and Si, and to Zr of the species", "atoms_like_it_with_itself": 1, "bond_lengths_ang": {"Ni": [2.28, 2.37, 2.43, 2.44], "Si": [2.48], "species Zr": [3.09]}, "height_over_the_clean_face's_outermost_heavy_atom_ang": 0.2, "binding_energy_eV": {"r²SCAN": 98.63, "RPBE": 98.8, "PBEsol": 98.95}, "shifts": [{"from": "the substrate's own line", "eV": {"r²SCAN": -0.94, "RPBE": -0.88, "PBEsol": -0.81}, "initial-state_part_in_r²SCAN_eV": -0.77, "final-state_part_in_r²SCAN_eV": -0.17}], "in_r²SCAN": {"bader_charge_without_and_with_the_hole_e": [0.0, -0.68], "correction_for_the_hole's_images_already_included_eV": 0.0}}], "agreement_of_the_functionals": {"shifts_whose_sign_they_agree_on": 5, "shifts_whose_sign_they_disagree_on": 0, "other_shifts_within_0.1_eV_of_zero_in_one_or_more": 4, "their_mean_span": "0.11 eV, or 22% of the shifts' mean size"}, "clean_face's_top_atoms'_binding_energies_in_r²SCAN_eV": ["Si bonded to 4 Ni and Si, 0.0 Å deep: 98.99", "Ni bonded to 4 Si, 0.0 Å deep: 852.90", "Si bonded to 5 Ni, 0.0 Å deep: 99.49", "Ni bonded to 5 Si, 0.1 Å deep: 852.82", "Ni bonded to 6 Si, 1.4 Å deep: 853.49", "Si bonded to 6 Ni and Si, 1.7 Å deep: 99.35", "Ni bonded to 6 Si, 2.0 Å deep: 853.55"], "structure": {"about": "In Å, with z along the outward normal. The atoms with lines are numbered, and the rest of the species and the slab's nearest atoms follow.", "cell_ang": [[15.057, 0.0, 0.0], [-1.294, 15.001, 0.0], [0.0, 0.0, 24.0]], "atoms": ["Zr1 0.00 0.00 0.00", "N2 -1.80 -1.64 -0.29", "C3 -3.06 -1.00 0.10", "N4 -1.09 0.88 1.53", "C5 -1.26 0.24 2.84", "C6 3.73 0.89 0.57", "Ni7 0.85 -1.65 -2.34", "Si8 2.07 1.83 -2.09", "Si9 -1.57 1.66 -2.08", "C -0.87 1.12 4.03", "C -2.01 2.01 1.44", "H 0.13 1.55 3.90", "H -1.57 1.94 4.17", "H -0.87 0.52 4.94", "H -2.31 -0.04 2.96", "H -0.68 -0.68 2.86", "H -2.02 2.44 0.44", "H -3.04 1.70 1.67", "H -1.74 2.81 2.14", "C 1.60 -3.56 1.89", "C 1.78 -2.45 0.86", "N 1.21 -1.15 1.22", "C 1.72 -0.72 2.51", "H 0.56 -3.66 2.21", "H 2.22 -3.40 2.77", "H 1.91 -4.51 1.44", "H 2.85 -2.33 0.65", "H 1.33 -2.77 -0.09", "H 1.34 -1.35 3.33", "H 1.43 0.31 2.73", "H 2.81 -0.78 2.53", "C -2.71 -3.84 0.61", "C -1.57 -2.84 0.57", "H -3.02 -4.12 -0.40", "H -3.59 -3.46 1.13", "H -2.38 -4.74 1.12", "H -1.35 -2.48 1.58", "H -0.67 -3.34 0.20", "H -3.18 -0.05 -0.44", "H -3.05 -0.80 1.17", "H -3.92 -1.63 -0.13", "C 2.65 1.94 0.68", "N 1.50 1.91 -0.31", "C 0.76 3.15 0.03", "H 4.27 0.85 1.52", "H 4.46 1.12 -0.21", "H 3.33 -0.11 0.36", "H 3.11 2.93 0.60", "H 2.18 1.90 1.67", "H 1.41 4.03 -0.13", "H 0.45 3.12 1.07", "H -0.12 3.27 -0.61", "Si -1.36 -1.93 -2.06", "Si 0.95 -3.12 -3.99", "Si 1.23 0.09 -3.69", "Ni -1.52 3.93 -2.28", "Ni 4.32 2.04 -2.30", "Ni -2.55 -5.43 -2.29", "Si 2.99 -2.64 -2.40", "Ni -1.05 -0.10 -3.58", "Ni 2.39 3.66 -3.56", "Ni 3.09 -0.33 -2.42", "Ni 0.23 2.19 -3.62", "Ni -3.80 2.58 -2.34", "Si -3.24 0.77 -3.69", "Si -5.11 -1.98 -2.39", "Ni -4.94 0.23 -2.33", "Si 1.84 5.53 -2.28", "Ni -0.30 -4.08 -2.40", "Si 6.47 1.07 -2.35", "Si -4.75 -5.76 -2.28", "Ni 0.51 -1.42 -5.46", "Si -2.90 3.85 -3.97", "Si 4.38 0.65 -3.98", "Si 0.12 4.46 -3.70", "Si 1.69 2.13 -5.44"]}, "run_times": ["the ground state of a slab in VASP, in PBEsol and then RPBE and then r²SCAN (209 atoms): 3,468 s on 32 vCPUs (AMD EPYC).", "a core hole of a slab in VASP, in PBEsol and then RPBE and then r²SCAN, 9 runs (209 atoms): 1,754 to 4,259 s each on 32 vCPUs (AMD EPYC, Intel Xeon)."]}